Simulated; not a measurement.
{"formula": "Sc2Si2O7", "space_group": "C2/m", "property": "point defect", "of": {"defect": "Zr on Sc's site"}, "method": {"name": "HSE06 supercell at one k-point, with the atoms held where r²SCAN left them after a search in PBEsol, and corrected for its size", "program": "VASP 6.6.1, with our DFT code for the band gap and the permittivities, and pydefect 0.10.1 for the correction", "known_error": "Twenty donors' levels were 0.13 eV from measured ones on average, but the eight deeper than 0.1 eV were 0.3 off and the worst 1.2."}, "notes": ["Charges from +1 to −1 were calculated, in a supercell of 88 atoms whose images lie 10.2 Å apart. There, at one mean-value k-point, away from Γ, VASP relaxed nine defect structures with PBEsol, and then, with r²SCAN, the best at each charge that the defect held. A relaxation stops, often at its first step in the second functional, once it is predicted to gain under 4 meV more in the first or 8 meV in the second, and that gain is counted. One that runs out of steps may have up to 50 meV left. The size correction (after Kumagai and Oba) uses a static permittivity of 8.6 to 11.3 by axis.", "Only the nearest neighbours are listed, so longer bonds may be left out.", "The remaining notes are on the crystal's structure and ground state.", "The gap in r²SCAN is typically 20 to 30% too narrow, by our tests."], "caution": "Some of these results are doubtful; see the notes after them.", "values": {"host_band_gap_eV": 6.39, "stable_charges": [1, 0], "transition_levels": [{"charges": "+1/0", "above_valence_band_eV": 5.36, "below_conduction_band_eV": 1.03}]}, "structure": {"cell": {"a": 6.514, "b": 8.5, "c": 4.688, "beta": 102.81}, "sites": [["Sc", "4g", 0, 0.3097, 0], ["Si", "4i", 0.2239, 0, 0.408], ["O", "2c", 0, 0, 0.5], ["O", "4i", 0.3939, 0, 0.7204], ["O", "8j", 0.2359, 0.1575, 0.2131]], "relaxed_in": "r²SCAN", "starting_structure": "a measured one from the Crystallography Open Database"}, "ground_state": {"method": "r²SCAN", "program": "our DFT code", "energy_above_hull_meV_per_atom": 0, "magnetic_order": "none"}, "notes_on_the_results": {"notes": ["VASP then ran HSE06 on two of the defect's structures and on the perfect cell, with the atoms held. Those are the states that were stable in r²SCAN or might become so, and the hybrid hasn't tested any other charge. The valence-band top is the perfect cell's highest level, moved by r²SCAN's step from its k-point to the true top, and the gap of 6.4 eV is HSE06's by our DFT code.", "As the Fermi level rises through the gap, the defect's charge goes from +1 to 0. (+1/0) lies 5.36 eV above the valence-band top and 1.03 eV below the conduction-band bottom. No negative state was found to be stable in the gap.", "Counting from the valence-band top, the study from r²SCAN's energies, in the same gap, has (+1/0) at 5.32 eV.", "At a charge of +1, it has 6 O at 2.07 to 2.17 Å, where Sc had 6 O at 2.09 to 2.19 Å. At a charge of 0, with one unpaired electron and 87% of the atoms' spin on one Zr, it has 6 O at 2.13 to 2.21 Å, where Sc had 6 O at 2.09 to 2.19 Å.", "Where Zr has a partly filled d or f shell, its levels are less sure, since its structures and spins are r²SCAN's, and a hybrid too can misplace such a shell. At a charge of −1 the extra electrons spread widely from each of the search's usual starting structures that settled in PBEsol, whose conduction band lies too low. So four distorted starting structures were relaxed again at a k-point where that band lies 0.24 eV higher. None gave a settled structure with those electrons localised in the gap. A DX centre isn't ruled out.", "HSE06 often makes so wide a gap too narrow, by a few tenths of an eV or, in the widest, by over 2 eV, so levels may lie further from one edge or both than is given, and one just inside the true gap may be missed."]}, "run_times": {"this_property": ["Our DFT code, r²SCAN single point (11 atoms, 80 k-points): 6 s on 4 vCPUs (AMD EPYC).", "Our DFT code, HSE06 single point with band energies (11 atoms, 48 k-points, bands at 2 k-points): 16 s on 16 vCPUs (AMD EPYC).", "Our DFT code, r²SCAN single point with band energies (11 atoms, 144 k-points, bands at 4 k-points): 8 s on 4 vCPUs (AMD EPYC).", "Our DFT code, r²SCAN DFPT Γ-point phonons, permittivity and Born charges with their ground state (11 atoms, 80 k-points, further k-points of its own for the field's response): 67 s on 16 vCPUs (Intel Xeon).", "pydefect, finite-size charge corrections, 10 runs: 2 to 4 s each on 4 vCPUs (AMD EPYC), summing to 30 s.", "Its runs, timed or not, include those on the perfect crystal, and the semilocal search for the defect's structures."]}}